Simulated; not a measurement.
{"formula": "ZrMoAl", "space_group": "Amm2", "property": "plasma frequency and Fermi velocity", "method": {"name": "r²SCAN", "program": "The DFT code and BoltzTraP2 26.3.1", "known_error": "In our tests on 28 metals, its plasma frequencies missed the measured ones by 13% in the median and were mostly too high, most of all in the magnets Fe and FeSn, at 1.7 and 2.6 times the measured."}, "notes": ["BoltzTraP2 interpolated the bands from 1144 irreducible k-points. The sums over the Fermi surface are at 300 K, without spin–orbit coupling. The plasma frequency is Drude's, unscreened. All electrons are taken to have one mean free path λ, which isn't calculated. Correlations that make electrons heavier are left out."], "structure": {"cell": {"a": 8.835, "b": 5.286, "c": 9.187}, "sites": [["Zr", "4c", 0.1853, 0, 0], ["Zr", "4c", 0.3145, 0, 0.3344], ["Mo", "2a", 0, 0, 0.5014], ["Mo", "2b", 0.5, 0, 0.8371], ["Mo", "4d", 0, 0.2431, 0.2575], ["Al", "4c", 0.2509, 0, 0.6733], ["Al", "4e", 0.5, 0.2455, 0.0826]], "relaxed_in": "r²SCAN", "starting_structure": "a calculated one from the Materials Project"}, "values": {"plasma_frequency_eV": 2.3, "rms_fermi_velocity_1e5_m_per_s": 2.04, "resistivity_times_mean_free_path_1e-16_ohm_m2": 21.1, "lowest_plasma_frequency_eV": 2.2, "highest_plasma_frequency_eV": 2.35, "resistivity_times_mean_free_path_along_best_axis_1e-16_ohm_m2": 20.3, "resistivity_times_mean_free_path_along_worst_axis_1e-16_ohm_m2": 21.7}, "ground_state": {"method": "r²SCAN", "program": "dft", "energy_above_hull_meV_per_atom": 22, "magnetic_order": "none"}, "notes_on_the_results": {"notes": ["The plasma frequency is 2.35 eV along b, 2.34 along c and 2.20 along a, with a root mean square of 2.30. On their own k-mesh, these sums have 0.86 states per eV and atom at the Fermi level.", "The resistivity times λ is 20.3 × 10⁻¹⁶ Ω m² along a, 21.2 along c and 21.7 along b, with a harmonic mean of 21.1."]}, "run_times": {"this_property": ["r²SCAN single point with band energies, 7 runs (12 atoms, 240 k-points): from 26 s (bands at 75 k-points) to 83 s (bands at 1,144 k-points) on 16 vCPUs (Intel Xeon), summing to 5.7 min.", "BoltzTraP2, band interpolation and Boltzmann transport, 4 runs (12 atoms, 6 bands): from 3 s (75 irreducible k-points) to 9 s (1,144 irreducible k-points) on 4 vCPUs (Intel Xeon), summing to 19 s.", "Together these used 93 vCPU-minutes."]}}